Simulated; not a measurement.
{"formula": "WOBr4", "space_group": "I4", "property": "point defect", "of": {"defect": "Br on O's site"}, "method": {"name": "HSE06 supercell at one k-point, with the atoms held where r²SCAN+rVV10 left them after a search in PBEsol, and corrected for its size", "program": "VASP 6.6.1, with our DFT code for the band gap and the permittivities, and pydefect 0.10.1 for the correction"}, "notes": ["Charges from +1 to −1 were calculated, in a supercell of 48 atoms whose images lie 11.9 Å apart. There, at one mean-value k-point, away from Γ, VASP relaxed eight defect structures with PBEsol, and then, with r²SCAN+rVV10, the best at each charge that the defect held. A relaxation stops, often at its first step in the second functional, once it is predicted to gain under 4 meV more in the first or 8 meV in the second, and that gain is counted. One that runs out of steps may have up to 50 meV left. The size correction (after Kumagai and Oba) uses a static permittivity of 8.2 to 9.4 by axis.", "Only the nearest neighbours are listed, so longer bonds may be left out.", "The remaining notes are on the crystal's structure and ground state.", "The gap of a halide in r²SCAN+rVV10 is typically 25 to 35% too narrow, by our tests.", "With spin–orbit coupling a gap in r²SCAN+rVV10 is usually too narrow, so it needn't be nearer the real one than the gap without."], "caution": "Some of these results are doubtful; see the notes after them.", "structure": {"cell": {"a": 9.03, "c": 3.85}, "sites": [["W", "2a", 0, 0, 0], ["O", "2a", 0, 0, 0.4557], ["Br", "8c", 0.0715, 0.7388, 0.9377]], "relaxed_in": "r²SCAN+rVV10", "starting_structure": "a calculated one from the Materials Project"}, "values": {"host_band_gap_eV": 1.8, "stable_charges": [1, 0], "transition_levels": [{"charges": "+1/0", "above_valence_band_eV": 1.54, "below_conduction_band_eV": 0.26}]}, "ground_state": {"method": "r²SCAN+rVV10", "program": "our DFT code", "energy_above_hull_meV_per_atom": 0, "magnetic_order": "none"}, "notes_on_the_results": {"notes": ["VASP then ran HSE06 on three of the defect's structures and on the perfect cell, with the atoms held. Those are the states that were stable in r²SCAN or might become so, and the hybrid hasn't tested any other charge. The valence-band top is the perfect cell's highest level, moved by r²SCAN's step from its k-point to the true top, and the gap of 1.8 eV is HSE06's by our DFT code. These values leave out spin–orbit coupling, which narrows the ground state's gap by 0.21 eV.", "As the Fermi level rises through the gap, the defect's charge goes from +1 to 0. (+1/0) lies 1.54 eV above the valence-band top and 0.26 eV below the conduction-band bottom. No negative state was found to be stable in the gap.", "Counting from the valence-band top, the study from r²SCAN+rVV10's energies, in the same gap, has (+1/0) at 1.52 eV.", "At a charge of +1, it has 2 W at 2.53 to 2.58 Å and 2 Br at 3.05 Å, where O had 2 W at 1.75 to 2.10 Å and 2 Br at 3.07 to 3.16 Å, and lies 1.4 Å off the site, and 2 Br atoms have moved 0.9 Å away from the defect's site. At a charge of 0, with one unpaired electron and 65% of the atoms' spin on two W, it has 2 W at 2.51 to 2.55 Å and 2 Br at 3.05 Å, where O had 2 W at 1.75 to 2.10 Å and 2 Br at 3.07 to 3.16 Å, and lies 1.4 Å off the site, and 2 Br atoms have moved 0.9 Å away from the defect's site.", "At a charge of −1 the extra electrons spread widely from each of the search's usual starting structures that settled in PBEsol, whose conduction band lies too low. So three distorted starting structures were relaxed again at a k-point where that band lies 0.16 eV higher. None gave a settled structure with those electrons localised in the gap. A DX centre isn't ruled out."], "on_the_method": {"known_error": "This sort of defect wasn't checked systematically, but donors' levels deeper than 0.1 eV were 0.3 eV from measured ones on average, and anion vacancies' 0.5 eV."}}, "run_times": {"this_property": ["Our DFT code, r²SCAN single point, 2 runs (6 atoms): 5 s (81 k-points) and 14 s (320 k-points) on 4 vCPUs (AMD EPYC).", "Our DFT code, r²SCAN single point with band energies, 2 runs (6 atoms, 81 k-points): 7 s (bands at 18 k-points) and 14 s (bands at 79 k-points) on 4 vCPUs (AMD EPYC).", "Our DFT code, HSE06 single point with band energies (6 atoms, 162 k-points, bands at 1 k-point): 37 s on 16 vCPUs (AMD EPYC).", "Our DFT code, r²SCAN single point with band energies (6 atoms, 192 k-points, bands at 4 k-points): 12 s on 4 vCPUs (Intel Xeon).", "Our DFT code, r²SCAN DFPT Γ-point phonons, permittivity and Born charges with their ground state (6 atoms, 160 k-points, further k-points of its own for the field's response): 20 s on 16 vCPUs (Intel Xeon).", "pydefect, finite-size charge corrections, 13 runs: 2 to 3 s each on 4 vCPUs, summing to 28 s.", "Its runs, timed or not, include those on the perfect crystal, and the semilocal search for the defect's structures."]}}